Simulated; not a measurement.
{"material": "Sb(0001) on W₂B(101) (CuAl₂ structure)", "family": "metal films on borides", "design": {"metal": "Sb(0001)", "substrate": "W2B(101)"}, "interface": "Sb(0001) on W₂B(101) (CuAl₂ structure)", "metal_structure": "α-arsenic", "model": "A clean film on a clean face, at 0 K. It is strained to a common cell with at least six of its atoms to a layer, and never to a smaller one or a multiple of that, even where the two lattices match, so it usually meets the face at many different sites. The work of adhesion is the work to part them, or twice the metal's surface energy if that is less. The contact angle follows from it by the Young–Dupré equation.", "method": "r²SCAN+rVV10 with PAW at 450 eV, in the DFT code. The learned potential PET-MAD searched for the face's reconstruction and the film's placing, and DFT relaxed the lowest that it found, with the ceramic's lower half held and the film's outer layers rigid. There is no dipole correction. Each material's crystal and surface energy, and an insulator's band edges, were calculated once beforehand, and aren't among this design's timed runs.", "check_against_measurements": {"summary": "The work of adhesion was compared with published wetting, mostly read at second hand (Samsonov 1973, Passerone 2006 and 2007, and others). Nearly all is of liquid drops, whose works were divided by 0.78, the median ratio of the liquids' measured tensions to the calculated surface energies. On 18 pairs, changes were 1.21 J/m² off, against 1.36 for predicting none. All 18 were calculated to wet fully, though 13 were measured at over 90°, perhaps on oxidised faces. Each value is then twice the metal's surface energy, whatever the substrate. With one disputed pair, Cu on TiB₂, the method is no better than predicting no change. The height is unchecked. Those pairs are all on TiB₂, ZrB₂ and HfB₂, so the other borides are unchecked, as are films of Sb, Bi and compounds.", "properties": {"work of adhesion": {"bar": "missed, with an error in a change of 1.21 J/m² where at most 0.45 was allowed, and 55% of signs right where 80% were needed", "least_change_taken_as_resolved": "1.3 J/m²"}}}, "caution": "Some of these results are doubtful; see the notes after them.", "work_of_adhesion_J_per_m2": 0.6, "work_to_part_J_per_m2": 2.45, "work_to_part_before_sides_relax_J_per_m2": 3.82, "work_to_part_by_PET_MAD_J_per_m2": 1.96, "contact_angle_degrees": 0, "metal_surface_energy_J_per_m2": 0.3, "ceramic_surface_energy_mean_of_both_faces_J_per_m2": 3.9, "first_layer_above_highest_ceramic_atom_angstrom": 1.72, "first_layer_to_nearest_ceramic_atom": {"Sb–W": {"least_angstrom": 2.69, "mean_angstrom": 2.76}, "Sb–B": {"least_angstrom": 2.42, "mean_angstrom": 2.87}}, "in_the_top_angstrom_of_a_cell_of_the_bare_face": "2 W and 1 B", "area_angstrom2": 101.4, "film_principal_strains": [0.0559, -0.0135], "angle_as_laid_between_film_shortest_in_plane_bond_and_face_shortest_repeat_degrees": 19.4, "k_mesh": [3, 3, 1], "crystals": ["W₂B is indexed in I4/mcm, with a = 5.551 Å, c = 4.748 Å, as DFT relaxed it. It started from the Crystallography Open Database's entry 1511333, which PET-MAD relaxed first.", "Sb is indexed in R-3m, with a = 4.328 Å, c = 11.344 Å, as DFT relaxed it. It started from the Crystallography Open Database's entry 9009655, which PET-MAD relaxed first."], "structure_relaxed_by_PET_MAD": {"cell_angstrom": [[2.13, 8.839, 0.0], [-10.403, 4.42, 0.0], [0.0, 0.0, 31.74]], "elements": ["W", "W", "W", "W", "W", "B", "B", "B", "B", "B", "W", "W", "W", "W", "W", "W", "W", "W", "W", "W", "B", "B", "B", "B", "B", "W", "W", "W", "W", "W", "W", "W", "W", "W", "W", "B", "B", "B", "B", "B", "W", "W", "W", "W", "W", "W", "W", "W", "W", "W", "B", "B", "B", "B", "B", "W", "W", "W", "W", "W", "W", "W", "W", "W", "W", "B", "B", "B", "B", "B", "W", "W", "W", "W", "W", "W", "W", "W", "W", "W", "B", "B", "B", "B", "B", "W", "W", "W", "W", "W", "Sb", "Sb", "Sb", "Sb", "Sb", "Sb", "Sb", "Sb", "Sb", "Sb", "Sb", "Sb", "Sb", "Sb", "Sb", "Sb", "Sb", "Sb", "Sb", "Sb", "Sb", "Sb", "Sb", "Sb", "Sb", "Sb", "Sb", "Sb", "Sb", "Sb", "Sb", "Sb", "Sb", "Sb", "Sb", "Sb"], "positions_angstrom": [[-3.309, 8.253, 5.5], [-6.668, 3.834, 5.5], [-7.897, 8.253, 5.5], [1.278, 8.253, 5.5], [-2.08, 3.834, 5.5], [-5.526, 7.701, 5.567], [-6.755, 12.121, 5.567], [0.29, 3.282, 5.567], [-0.939, 7.701, 5.567], [-4.297, 3.282, 5.567], [-4.447, 5.588, 5.92], [-5.675, 10.007, 5.92], [-9.034, 5.588, 5.92], [0.141, 5.588, 5.92], [-1.088, 10.007, 5.92], [-2.14, 6.293, 7.037], [-3.369, 10.713, 7.037], [-6.728, 6.293, 7.037], [-7.956, 10.713, 7.037], [-0.912, 1.873, 7.037], [-6.781, 8.662, 7.468], [-8.009, 13.082, 7.468], [-0.965, 4.243, 7.468], [-2.193, 8.662, 7.468], [-5.552, 4.243, 7.468], [-4.476, 8.066, 7.722], [-7.834, 3.646, 7.722], [-9.063, 8.066, 7.722], [0.112, 8.066, 7.722], [-3.247, 3.646, 7.722], [-4.463, 5.702, 8.917], [-5.691, 10.122, 8.917], [-9.05, 5.702, 8.917], [0.125, 5.702, 8.917], [-1.104, 10.122, 8.917], [-2.171, 5.136, 9.205], [-3.4, 9.555, 9.205], [-6.758, 5.136, 9.205], [-7.987, 9.555, 9.205], [-0.942, 0.716, 9.205], [-2.247, 7.495, 9.494], [-5.606, 3.076, 9.494], [-6.834, 7.495, 9.494], [-8.063, 11.915, 9.494], [-1.018, 3.076, 9.494], [-4.551, 8.097, 10.757], [-7.907, 3.677, 10.746], [-9.136, 8.105, 10.75], [0.042, 8.104, 10.752], [-3.322, 3.676, 10.739], [-3.347, 6.02, 10.957], [-4.587, 10.433, 10.991], [-7.942, 6.025, 10.976], [1.242, 6.027, 10.971], [-2.124, 1.604, 10.971], [-5.658, 5.493, 11.322], [-6.884, 9.908, 11.333], [0.156, 1.077, 11.33], [-1.067, 5.498, 11.327], [-2.308, 9.915, 11.321], [-2.352, 7.542, 12.498], [-5.725, 3.11, 12.513], [-6.938, 7.536, 12.532], [-8.164, 11.967, 12.527], [-1.132, 3.128, 12.519], [-4.701, 7.017, 12.952], [-5.915, 11.431, 12.91], [-9.265, 7.036, 12.912], [-0.093, 7.043, 12.928], [-3.473, 2.608, 12.933], [-3.46, 4.963, 13.097], [-4.655, 9.349, 13.185], [-8.024, 4.948, 13.102], [1.169, 4.973, 13.11], [-0.102, 9.398, 13.135], [-5.762, 5.508, 14.398], [-6.954, 9.954, 14.418], [0.064, 1.138, 14.394], [-1.172, 5.531, 14.344], [-2.38, 9.928, 14.419], [-5.751, 7.828, 14.463], [-6.989, 12.268, 14.481], [0.084, 3.416, 14.437], [-1.136, 7.833, 14.43], [-4.507, 3.445, 14.378], [-3.442, 7.201, 14.913], [-6.835, 2.864, 14.891], [-8.04, 7.363, 14.918], [1.083, 7.508, 14.929], [-2.299, 2.958, 14.926], [-9.246, 14.788, 16.928], [-12.898, 16.117, 16.71], [-16.377, 18.204, 16.197], [-7.258, 18.304, 16.175], [-10.505, 21.857, 16.917], [-16.309, 14.698, 17.173], [-10.472, 18.375, 16.856], [-13.268, 19.547, 16.99], [-15.644, 21.09, 17.778], [-7.729, 20.996, 17.8], [-14.194, 14.087, 19.052], [-17.383, 16.866, 18.714], [-8.407, 10.724, 20.948], [-11.52, 13.67, 20.948], [-14.633, 16.617, 20.948], [-7.342, 15.144, 20.948], [-10.455, 18.09, 20.948], [-13.568, 21.036, 20.948], [-9.09, 13.179, 22.458], [-12.203, 16.126, 22.458], [-15.316, 19.072, 22.458], [-8.025, 17.599, 22.458], [-11.138, 20.545, 22.458], [-16.38, 14.652, 22.458], [-9.773, 15.635, 24.73], [-12.885, 18.581, 24.73], [-15.998, 21.527, 24.73], [-8.708, 20.054, 24.73], [-13.95, 14.161, 24.73], [-17.063, 17.108, 24.73], [-8.407, 10.724, 26.24], [-11.52, 13.67, 26.24], [-14.633, 16.617, 26.24], [-7.342, 15.144, 26.24], [-10.455, 18.09, 26.24], [-13.568, 21.036, 26.24]]}, "structure_relaxed_by_DFT": {"cell_angstrom": [[2.13, 8.839, 0.0], [-10.403, 4.42, 0.0], [0.0, 0.0, 31.74]], "elements": ["W", "W", "W", "W", "W", "B", "B", "B", "B", "B", "W", "W", "W", "W", "W", "W", "W", "W", "W", "W", "B", "B", "B", "B", "B", "W", "W", "W", "W", "W", "W", "W", "W", "W", "W", "B", "B", "B", "B", "B", "W", "W", "W", "W", "W", "W", "W", "W", "W", "W", "B", "B", "B", "B", "B", "W", "W", "W", "W", "W", "W", "W", "W", "W", "W", "B", "B", "B", "B", "B", "W", "W", "W", "W", "W", "W", "W", "W", "W", "W", "B", "B", "B", "B", "B", "W", "W", "W", "W", "W", "Sb", "Sb", "Sb", "Sb", "Sb", "Sb", "Sb", "Sb", "Sb", "Sb", "Sb", "Sb", "Sb", "Sb", "Sb", "Sb", "Sb", "Sb", "Sb", "Sb", "Sb", "Sb", "Sb", "Sb", "Sb", "Sb", "Sb", "Sb", "Sb", "Sb", "Sb", "Sb", "Sb", "Sb", "Sb", "Sb"], "positions_angstrom": [[-3.309, 8.253, 5.5], [-6.668, 3.834, 5.5], [-7.897, 8.253, 5.5], [1.278, 8.253, 5.5], [-2.08, 3.834, 5.5], [-5.526, 7.701, 5.567], [-6.755, 12.121, 5.567], [0.29, 3.282, 5.567], [-0.939, 7.701, 5.567], [-4.297, 3.282, 5.567], [-4.447, 5.588, 5.92], [-5.675, 10.007, 5.92], [-9.034, 5.588, 5.92], [0.141, 5.588, 5.92], [-1.088, 10.007, 5.92], [-2.14, 6.293, 7.037], [-3.369, 10.713, 7.037], [-6.728, 6.293, 7.037], [-7.956, 10.713, 7.037], [-0.912, 1.873, 7.037], [-6.781, 8.662, 7.468], [-8.009, 13.082, 7.468], [-0.965, 4.243, 7.468], [-2.193, 8.662, 7.468], [-5.552, 4.243, 7.468], [-4.476, 8.066, 7.722], [-7.834, 3.646, 7.722], [-9.063, 8.066, 7.722], [0.112, 8.066, 7.722], [-3.247, 3.646, 7.722], [-4.463, 5.702, 8.917], [-5.691, 10.122, 8.917], [-9.05, 5.702, 8.917], [0.125, 5.702, 8.917], [-1.104, 10.122, 8.917], [-2.171, 5.136, 9.205], [-3.4, 9.555, 9.205], [-6.758, 5.136, 9.205], [-7.987, 9.555, 9.205], [-0.942, 0.716, 9.205], [-2.247, 7.495, 9.494], [-5.606, 3.076, 9.494], [-6.834, 7.495, 9.494], [-8.063, 11.915, 9.494], [-1.018, 3.076, 9.494], [-4.55, 8.107, 10.755], [-7.908, 3.687, 10.74], [-9.138, 8.12, 10.752], [0.04, 8.118, 10.741], [-3.316, 3.685, 10.747], [-3.35, 6.023, 10.951], [-4.586, 10.43, 10.976], [-7.947, 6.022, 10.955], [1.232, 6.035, 10.963], [-2.126, 1.607, 10.964], [-5.658, 5.516, 11.31], [-6.9, 9.935, 11.321], [0.138, 1.113, 11.321], [-1.075, 5.52, 11.32], [-2.304, 9.936, 11.315], [-2.371, 7.56, 12.474], [-5.728, 3.114, 12.484], [-6.948, 7.539, 12.492], [-8.161, 11.99, 12.493], [-1.147, 3.141, 12.502], [-4.709, 7.027, 12.951], [-5.916, 11.46, 12.89], [-9.291, 7.059, 12.928], [-0.109, 7.046, 12.884], [-3.47, 2.632, 12.93], [-3.47, 4.996, 13.092], [-4.658, 9.371, 13.154], [-8.032, 4.987, 13.075], [1.16, 5.003, 13.101], [-0.082, 9.408, 13.132], [-5.772, 5.497, 14.421], [-6.971, 9.982, 14.397], [0.056, 1.154, 14.418], [-1.191, 5.546, 14.359], [-2.388, 9.919, 14.397], [-5.741, 7.828, 14.416], [-7.003, 12.301, 14.505], [0.089, 3.43, 14.422], [-1.125, 7.819, 14.389], [-4.516, 3.441, 14.339], [-3.447, 7.295, 14.895], [-6.857, 2.92, 14.869], [-8.021, 7.39, 14.877], [1.088, 7.458, 14.844], [-2.302, 2.99, 14.913], [-9.217, 15.025, 16.957], [-12.928, 16.115, 16.686], [-16.387, 18.246, 16.191], [-7.242, 18.326, 16.184], [-10.445, 21.85, 16.883], [-16.258, 14.778, 17.163], [-10.413, 18.348, 16.908], [-13.174, 19.495, 16.981], [-15.542, 21.098, 17.675], [-7.638, 21.169, 17.727], [-14.086, 14.105, 18.978], [-17.341, 16.926, 18.73], [-8.403, 10.734, 20.808], [-11.516, 13.681, 20.808], [-14.629, 16.627, 20.808], [-7.338, 15.154, 20.808], [-10.451, 18.1, 20.808], [-13.564, 21.047, 20.808], [-9.086, 13.19, 22.318], [-12.199, 16.136, 22.318], [-15.311, 19.083, 22.318], [-8.021, 17.609, 22.318], [-11.134, 20.556, 22.318], [-16.376, 14.663, 22.318], [-9.768, 15.645, 24.59], [-12.881, 18.592, 24.59], [-15.994, 21.538, 24.59], [-8.704, 20.065, 24.59], [-13.946, 14.172, 24.59], [-17.059, 17.118, 24.59], [-8.403, 10.734, 26.1], [-11.516, 13.681, 26.1], [-14.629, 16.627, 26.1], [-7.338, 15.154, 26.1], [-10.451, 18.1, 26.1], [-13.564, 21.047, 26.1]]}, "work_of_adhesion_is_capped": "The calculated work to part is larger than the metal's own work of cohesion, so the work of adhesion is the latter. The work to part is the interface's, and a margin of under about 0.1 J/m² doesn't settle which would break first.", "notes_on_the_results": {"warnings": ["The first layer's atoms have moved sideways against one another by 1.4 Å in rms, so that layer has turned or rearranged under the rest of the film, and the results are for that structure. In PET-MAD this placing takes 1.96 J/m² to part, against a median of 1.89 for all 16.", "In every placing that PET-MAD tried, some atom left its layer, so this interface is not abrupt."]}, "run_times": ["search of a film's placings with PET-MAD (126 atoms): 240 s on 16 vCPUs (AMD EPYC).", "r²SCAN+rVV10 relaxation of a slab, 6 runs (36 to 126 atoms): 32 to 1,061 s each on 16 vCPUs (AMD EPYC, Intel Xeon)."]}